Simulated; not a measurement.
{"formula": "NaFeO2", "space_group": "P4_12_12", "property": "altermagnetism and spin splitting", "method": {"name": "r²SCAN+U (U = 2.5 eV on Fe)", "program": "dft", "known_error": "Its classing of a given order agreed with a second analysis for all 137 antiferromagnets in our tests, and r²SCAN overstated the largest splitting by 40% in the one metal that we set against photoemission (Yang et al., arXiv:2405.12575)."}, "notes": ["In the calculated order, spins are opposed in all of the Fe–Fe pairs at 3.39 Å and in none at 4.63 Å. The real crystal's pattern can be another.", "A mean splitting is over a k-mesh with points where symmetry allows no splitting, which in our tests made it typically 5% too low, and can hide most of a small one.", "The remaining notes are on the crystal's structure and ground state.", "A real form can lie above another if it is made at high pressure or temperature. DFT can also misrank two forms, as r²SCAN puts rutile above anatase, and hcp Co above bcc.", "In our tests on oxides, the gap in r²SCAN with a U missed measured ones by 0.5 eV on average, and was about as often too wide as too narrow.", "r²SCAN+U can choose the wrong magnetic order, or give one to a crystal that really has none."], "structure": {"cell": {"a": 5.562, "c": 7.185}, "sites": [["Na", "4a", 0.198, 0.198, 0], ["Fe", "4a", 0.8141, 0.8141, 0], ["O", "8b", 0.1464, 0.7783, 0.9636]], "relaxed_in": "r²SCAN+U (U = 2.5 eV on Fe)", "starting_structure": "a calculated one from the Materials Project"}, "values": {"is_altermagnet": true, "largest_spin_moment_within_a_sphere_μB": 3.7, "wave_type": "d", "mean_splitting_in_the_top_1_eV_of_filled_states_eV": 0.026, "mean_splitting_in_the_bottom_1_eV_of_empty_states_eV": 0.01, "largest_splitting_in_those_filled_states_eV": 0.258, "is_clearly_below_other_sorts_of_order": true, "best_other_order_less_best_altermagnet_meV_per_magnetic_atom": 65}, "measured": ["Measured on NaFeO2 (β, Pna21): ordered moment 4.2 μB (for Fe, 290 K)."], "ground_state": {"method": "r²SCAN+U", "program": "dft", "energy_above_hull_meV_per_atom": 10, "magnetic_order": "antiferromagnetic"}, "notes_on_the_results": {"notes": ["It is an altermagnet, of d-wave type. No translation or inversion takes one spin's atoms to the other's, but a fourfold screw rotation does. So the two spins' bands are split, with a sign that changes across two surfaces through Γ. Of the orders that were searched, the best that isn't an altermagnet lies 65 meV per Fe higher. That compares the best order of each sort on the structure and k-points of the search's rougher runs, and so leaves out what each gains by relaxing. An order that alternates from cell to cell is no altermagnet. For each of the 5 distinct ways to double the cell, the one that is most like this order was also run, with no atom moved from this order's own relaxed structure. The lowest of those, which alternates across the (101) planes, lies 73 meV per Fe higher. The energy that is given for the best other order counts the lowest of the doubled cells too.", "The splittings leave out spin–orbit coupling, and are between each band and the same band of the other spin at its k-point. The largest splitting found in the top 1 eV of the filled states is 0.26 eV, between −0.92 and −0.67 eV from the valence top, at a point near k = (0.25, 0.25, 0). Bands are paired in order of energy, which understates a splitting where they cross. Here k is in the reciprocal axes of the conventional cell.", "The remaining notes are on the crystal's structure and ground state.", "The crystal lies 10 meV per atom above another structure of this formula, one from the Materials Project in space group R-3m."]}, "run_times": {"this_property": ["r²SCAN+U single point (16 atoms, 128 k-points, spin-polarised): 30 s on 4 vCPUs (AMD EPYC).", "r²SCAN+U single point, 5 runs (32 atoms, spin-polarised): from 25 s (64 k-points) to 32 s (4×4×4 k-mesh) on 16 vCPUs (AMD EPYC), summing to 2.4 min.", "Together these used 40 vCPU-minutes."]}}